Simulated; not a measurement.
{"formula": "MnV3Se8", "space_group": "P6_3mc", "property": "band gap", "method": {"name": "HSE06, without phonons or spin–orbit coupling", "program": "dft", "known_error": "In our tests HSE06 left no gap in two magnets that are measured to have one of about 1 eV or more."}, "notes": ["The calculation keeps the crystal's symmetry, so it could miss a gap that needs orbitals or charges to order, or atoms to pair.", "The remaining notes are on the crystal's structure and ground state.", "Without a U, r²SCAN can turn an insulating sulfide or selenide with moments into a metal, as r²SCAN did GaV₄S₈ in our tests, though most such metals had no gap in HSE06 either.", "r²SCAN can give a metal moments that are too large, or that the real one lacks, and can choose the wrong order."], "caution": "Some of these results are doubtful; see the notes after them.", "values": {"band_gap_eV": 0.0}, "structure": {"cell": {"a": 7.095, "c": 11.785}, "sites": [["Mn", "2b", "1/3", "2/3", 0], ["V", "6c", 0.1839, 0.8161, 0.2683], ["Se", "2a", 0, 0, 0.162], ["Se", "2b", "1/3", "2/3", 0.4049], ["Se", "6c", 0.1678, 0.8322, 0.8744], ["Se", "6c", 0.492, 0.508, 0.1321]], "relaxed_in": "r²SCAN", "starting_structure": "a calculated one from the Alexandria database"}, "ground_state": {"method": "r²SCAN", "program": "dft", "energy_above_hull_meV_per_atom": 57, "band_gap_eV": 0.0, "magnetic_order": "ferromagnetic"}, "notes_on_the_results": {"notes": ["The valence and conduction bands overlap, by at least 0.42 eV.", "It isn't counted as a half-metal in HSE06: the minority spin has a gap of 1.62 eV, but the Fermi level lies at or beyond its lower edge.", "HSE06's state is the lower of two that were found with the d or f orbitals filled differently, by 2 meV per atom."]}, "run_times": {"this_property": ["HSE06 single point with band energies, 2 runs (24 atoms, 32 k-points, bands at 7 k-points, spin-polarised): 4.2 to 5.7 min each on 32 vCPUs (Intel Xeon).", "PBEsol+U single point, 3 runs (24 atoms, 2×2×2 k-mesh, spin-polarised): 51 s to 1.8 min each on 4 vCPUs (Intel Xeon), summing to 3.7 min.", "PBEsol+U search for the lowest filling of the orbitals (24 atoms, 2×2×2 k-mesh, spin-polarised, light settings): 15 min on 16 vCPUs (Intel Xeon).", "PBEsol+U single point, 5 runs (24 atoms, 2×2×2 k-mesh, spin-polarised): 49 to 85 s each on 4 vCPUs (Intel Xeon), summing to 5.4 min.", "Together these used 9.8 vCPU-hours."]}}